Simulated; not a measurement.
{"film": "amorphous Ga–Zn oxide (Ga:Zn = 5:1)", "defect": "none", "method": "Plane-wave PAW DFT in VASP 6.6.1, with the potentials In_d, Ga_d_GW, Zn, O and H, at 450 eV, in a periodic amorphous cell of about 72 metal atoms, made self-consistent at the one k-point (¼, ¼, ¼). Each run begins with a rough one in PBEsol, which in a charged cell gives a BRMIX warning, as it starts from neutral atoms. Every run is a single point at a structure that r²SCAN relaxed in our DFT code, in a cell that a learned potential had quenched. r²SCAN and LAK are meta-GGAs, and HSE06 is a screened hybrid. A shift is a core electron's binding energy, as XPS sees it, less its element's mean in the perfect cell. An initial-state shift has no hole, and is that of the depth of r²SCAN's 1s level, for the metals too. A shift with the hole comes from the cost in total energy of taking an electron from one atom's O 1s, In 3d, Ga 2p or Zn 2p shell and out of the cell, while the valence electrons relax, without spin, and the atoms and the other core electrons are held. That cost less the 1s level's depth is set against its mean over eight O, or two atoms of that metal, drawn at random from the perfect cell, and the difference is added to the initial-state shift. So a cell's drawn atoms of one element have the same mean shift in every method, and the methods' agreement on the metals is partly by construction. The crystals were relaxed in r²SCAN in VASP, and then run likewise. In, Ga and Zn count as bonded to O within 2.65, 2.35 and 2.5 Å, and to H within 2.45, 2.2 and 2.25, and H to O within 1.3.", "film's_making": "The film is modelled by 8 cubic, periodic and stoichiometric cells of 174 atoms, with no surface and no hydrogen of their own. A learned potential cooled each from a melt, at 10 K/ps from 1,900 to 700 K, at no pressure. r²SCAN relaxed the cells to zero pressure, though a cube keeps a shear stress of about 1 GPa, and aged them: it put a vacancy (neutral, and +2) or a proton at each O, or a hydride beside each metal atom, relaxed, undid that and relaxed again, and kept any form that was over 0.04 eV lower with no O–O or metal–metal bond. A wider search can still find lower ones. A sputtered or ALD film isn't made so, and its structure may differ.", "known_errors": "An initial-state shift can have the wrong sign beside a defect: in our first 450 or so defects, r²SCAN's hole added 0.4 to 1.0 eV at a hydroxyl, and took 0.3 to 1.0 eV from a metal with trapped electrons, 0.2 ± 0.1 from a hydride's metal and 0.1 ± 0.2 from an O beside a vacancy. Beside a charged defect that was alone, with no free carriers, the shifts would be roughly 0.2 eV higher for each positive charge and lower for each negative one, which can be 100% of them, and that isn't added. The few drawn atoms leave the zero of the shifts with a hole unsure by about 0.04 eV, or 8% of a shift of 0.5 eV. In five defects' cells, a cutoff of 600 eV or four k-points moved r²SCAN's shifts by at most 0.01 eV, or 2% of their mean size. Between gases, such shifts were within about 5% of those of PySCF with all electrons, though each metal had only two or three gases. No larger cell was tried, and no second code has repeated a film.", "lab_check": "Against hydroxyls' measured O 1s shifts in eight crystalline hydroxides and oxyhydroxides, r²SCAN's were 14% (0.16 eV) off on average, mostly too small, which passes our bar of 25%. LAK's and HSE06's were 12% off. In amorphous InGaZnO₄, ZnGa₂O₄ and ZnAl₂O₄, seven separations of O 1s from a metal's line, less the same in that metal's own oxide, were 92% (0.23 eV) off in r²SCAN, which misses that bar, though the sources themselves scatter by 0.1 to 0.3 eV. The shifts of metal–metal bonds in GaSe and InSe had the right sign and were 33% too small, but are too few for a test. No shift at a vacancy or a hydride was checked.", "series": "XPS shifts: perfect cells of amorphous Ga–Zn oxide (Ga:Zn = 5:1)", "cell": {"name": "cell 8", "atoms": "Ga60 Zn12 O102", "side_Å": 12.8, "film's_density_g/cm³": 5.2}, "atoms": [{"line": "Ga 2p of atom 24", "neighbours": "O at 1.79, 1.81, 1.84 and 1.88 Å; nearest metal Ga at 2.71 Å", "initial-state_shift_in_r²SCAN_eV": -0.34, "shift_with_the_hole_eV": {"r²SCAN": -0.38, "LAK": -0.37, "HSE06": -0.38}}, {"line": "Ga 2p of atom 46", "neighbours": "O at 1.79, 1.84, 1.84 and 1.89 Å; nearest metal Ga at 2.83 Å", "initial-state_shift_in_r²SCAN_eV": -0.4, "shift_with_the_hole_eV": {"r²SCAN": -0.36, "LAK": -0.37, "HSE06": -0.35}}, {"line": "Zn 2p of atom 62", "neighbours": "O at 1.95, 1.97, 1.98 and 2.00 Å; nearest metal Ga at 3.16 Å", "initial-state_shift_in_r²SCAN_eV": -0.09, "shift_with_the_hole_eV": {"r²SCAN": -0.03, "LAK": -0.03, "HSE06": -0.04}}, {"line": "Zn 2p of atom 70", "neighbours": "O at 1.89, 1.96, 2.00 and 2.08 Å; nearest metal Ga at 2.83 Å", "initial-state_shift_in_r²SCAN_eV": 0.4, "shift_with_the_hole_eV": {"r²SCAN": 0.34, "LAK": 0.34, "HSE06": 0.35}}, {"line": "O 1s of atom 77", "neighbours_(and_how_many_O_each_metal_has)": "Ga at 1.84 Å (4 O), Ga at 1.89 Å (5 O), Zn at 2.02 Å (5 O)", "initial-state_shift_in_r²SCAN_eV": -0.09, "shift_with_the_hole_eV": {"r²SCAN": -0.14, "LAK": -0.13, "HSE06": -0.15}}, {"line": "O 1s of atom 90", "neighbours_(and_how_many_O_each_metal_has)": "Ga at 1.83 Å (4 O), Ga at 1.93 Å (5 O), Ga at 1.94 Å (5 O)", "initial-state_shift_in_r²SCAN_eV": -0.37, "shift_with_the_hole_eV": {"r²SCAN": -0.31, "LAK": -0.31, "HSE06": -0.32}}, {"line": "O 1s of atom 106", "neighbours_(and_how_many_O_each_metal_has)": "Ga at 1.87 Å (4 O), Ga at 1.89 Å (4 O), Ga at 2.03 Å (5 O), Zn at 2.49 Å (5 O)", "initial-state_shift_in_r²SCAN_eV": 0.08, "shift_with_the_hole_eV": {"r²SCAN": 0.02, "LAK": 0.02, "HSE06": 0.04}}, {"line": "O 1s of atom 114", "neighbours_(and_how_many_O_each_metal_has)": "Ga at 1.84 Å (4 O), Ga at 1.88 Å (5 O), Ga at 1.93 Å (5 O)", "initial-state_shift_in_r²SCAN_eV": -0.3, "shift_with_the_hole_eV": {"r²SCAN": -0.21, "LAK": -0.21, "HSE06": -0.21}}, {"line": "O 1s of atom 118", "neighbours_(and_how_many_O_each_metal_has)": "Ga at 1.85 Å (4 O), Ga at 2.02 Å (4 O), Ga at 2.06 Å (5 O), Ga at 2.13 Å (6 O)", "initial-state_shift_in_r²SCAN_eV": 0.58, "shift_with_the_hole_eV": {"r²SCAN": 0.44, "LAK": 0.44, "HSE06": 0.45}}, {"line": "O 1s of atom 127", "neighbours_(and_how_many_O_each_metal_has)": "Ga at 1.83 Å (4 O), Ga at 1.87 Å (4 O), Ga at 1.89 Å (5 O)", "initial-state_shift_in_r²SCAN_eV": 0.4, "shift_with_the_hole_eV": {"r²SCAN": 0.53, "LAK": 0.55, "HSE06": 0.56}}, {"line": "O 1s of atom 146", "neighbours_(and_how_many_O_each_metal_has)": "Ga at 1.79 Å (4 O), Ga at 1.96 Å (5 O), Zn at 1.97 Å (4 O)", "initial-state_shift_in_r²SCAN_eV": -0.41, "shift_with_the_hole_eV": {"r²SCAN": -0.46, "LAK": -0.48, "HSE06": -0.49}}, {"line": "O 1s of atom 152", "neighbours_(and_how_many_O_each_metal_has)": "Ga at 1.82 Å (4 O), Ga at 1.86 Å (4 O), Zn at 2.03 Å (4 O)", "initial-state_shift_in_r²SCAN_eV": 0.1, "shift_with_the_hole_eV": {"r²SCAN": 0.1, "LAK": 0.12, "HSE06": 0.11}}], "initial-state_shifts_of_all_its_atoms_in_r²SCAN_eV": {"Ga": {"atoms": 60, "standard_deviation": 0.21, "least": -0.44, "most": 0.39, "mean_by_neighbours,_where_three_or_more_have_them": {"the 33 with 4 O": -0.04, "the 25 with 5 O": 0.03}}, "Zn": {"atoms": 12, "standard_deviation": 0.32, "least": -0.47, "most": 0.44, "mean_by_neighbours,_where_three_or_more_have_them": {"the 9 with 4 O": 0.0, "the 3 with 5 O": -0.01}}, "O": {"atoms": 102, "standard_deviation": 0.33, "least": -0.73, "most": 0.9, "mean_by_neighbours,_where_three_or_more_have_them": {"the 33 with Ga2Zn": -0.18, "the 7 with Ga2Zn2": 0.17, "the 51 with Ga3": 0.08, "the 4 with Ga3Zn": 0.28, "the 5 with Ga4": 0.12}}}, "mean_binding_energy_of_O_1s_less_a_metal_line's,_less_the_same_in_its_crystalline_oxide_eV": {"Ga 2p, against β-Ga₂O₃": {"r²SCAN": -0.09, "LAK": -0.02, "HSE06": -0.07}, "Zn 2p, against ZnO": {"r²SCAN": -0.03, "LAK": 0.0, "HSE06": 0.0}}, "mean_seconds_for_one_hole_on_16_vCPUs,_with_the_last_two_starting_from_r²SCAN's_orbitals": {"the start in PBEsol": 296, "r²SCAN": 342, "LAK": 362, "HSE06": 3059}, "run_times": ["r²SCAN ground state, with core levels and field gradients, in VASP (174 atoms): 838 s on 16 vCPUs (Intel Xeon).", "single points with a core hole in r²SCAN, then LAK, then HSE06, in VASP, 12 runs (174 atoms): 3,300 to 4,703 s each on 16 vCPUs (AMD EPYC, Intel Xeon).", "LAK ground state, with core levels and field gradients, in VASP (174 atoms): 752 s on 16 vCPUs (AMD EPYC).", "HSE06 ground state, with core levels and field gradients, in VASP (174 atoms): 2,975 s on 16 vCPUs (Intel Xeon)."]}